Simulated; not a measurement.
{"formula": "HgSO4", "space_group": "Pmn2_1", "property": "band gap", "method": {"name": "HSE06, without phonons or spin–orbit coupling, but for the values that name the coupling", "program": "dft", "known_error": "In our tests on 150 semiconductors to which it gave 1 to 4 eV, HSE06 missed the measured gap by 0.3 eV on average, and was up to about 1 eV too narrow in ionic ones."}, "notes": ["The change that spin–orbit coupling makes to the gap is from HSE06 made self-consistent with it.", "In our tests on 16 gaps under 4 eV, HSE06 with the coupling was 0.2 eV narrower than measured on average, and it can be 1 eV narrower in an ionic crystal.", "Coordinates of k are in the reciprocal axes of the conventional cell."], "structure": {"cell": {"a": 6.627, "b": 4.797, "c": 4.849}, "sites": [["Hg", "2a", 0, 0.1758, 0], ["S", "2a", 0, 0.6768, 0.4889], ["O", "2a", 0, 0.3734, 0.4345], ["O", "2a", 0, 0.7145, 0.7909], ["O", "4b", 0.1775, 0.8139, 0.3566]], "relaxed_in": "r²SCAN", "starting_structure": "a measured one from the Crystallography Open Database"}, "values": {"band_gap_eV": 3.19, "gap_type": "indirect", "valence_top_at": "zone-boundary point k = (0.5, 0, 0.5)", "conduction_bottom_at": "Γ", "least_direct_gap_eV": 3.71, "least_direct_gap_at": "Γ", "band_gap_with_spin_orbit_eV": 3.13, "least_direct_gap_with_spin_orbit_eV": 3.69}, "measured": ["Measured: band gap 4.13 eV (298 K, UV-Vis-NIR transmittance)."], "ground_state": {"method": "r²SCAN", "program": "dft", "energy_above_hull_meV_per_atom": 0, "band_gap_eV": 1.99, "band_gap_with_spin_orbit_eV": 1.93, "magnetic_order": "none"}, "run_times": {"this_property": ["HSE06 single point with band energies, 2 runs (12 atoms, bands at 2 k-points): 11 s (24 k-points) and 16 s (64 k-points) on 16 vCPUs.", "HSE06+SOC single point with band energies (12 atoms, 24 k-points, bands at 2 k-points): 2.0 min on 16 vCPUs (Intel Xeon).", "Together these used 40 vCPU-minutes."]}}